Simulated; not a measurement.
{"formula": "ZnInCrS4", "space_group": "Imma", "property": "surface energy and band edges", "of": {"face": "(0 1 1)", "terminations": ["In, with Zn at 0.76 Å beneath it as cut", "Zn, with 4 S at 0.86 Å beneath it as cut"]}, "method": {"name": "r²SCAN on a slab", "program": "dft"}, "notes": ["The cut breaks 6.5 In–S (2.57 to 2.61 Å) and 4.3 Zn–S (2.39 Å) bonds per nm², for the two new faces together.", "The slab's two sides differ, so its energy and stress are their means, and any pair of numbers is in the order of the terminations.", "The slab is bare and stoichiometric. A learned potential (PET-OMat) chose its cut.", "The remaining notes are on the crystal's structure and ground state.", "r²SCAN can choose the wrong magnetic order, or give one to a crystal that really has none."], "caution": "Some of these results are doubtful; see the notes after them.", "structure": {"cell": {"a": 7.253, "b": 7.317, "c": 10.391}, "sites": [["Zn", "4e", 0, 0.25, 0.6232], ["In", "4a", 0, 0, 0], ["Cr", "4c", 0.25, 0.25, 0.25], ["S", "8h", 0, 0.0231, 0.2511], ["S", "8i", 0.2478, 0.25, 0.0164]], "relaxed_in": "r²SCAN", "starting_structure": "a calculated one from the Alexandria database", "slab": {"atoms": 84, "thickness_A": 17.9, "surface_cell": {"a": 7.25, "b": 12.71, "gamma": 90.0}}}, "values": {"mean_surface_energy_J_per_m2": null, "ionisation_energy_eV": null, "electron_affinity_eV": null}, "ground_state": {"method": "r²SCAN", "program": "dft", "energy_above_hull_meV_per_atom": 28, "magnetic_order": "antiferromagnetic"}, "notes_on_the_results": {"notes": ["As cut, the slab has an electric field inside, from a polar cut or from charge that passes between its sides, and it wasn't relaxed. Another termination of this face needn't have one. Such a field tilts a slab's levels, and makes its energy depend on its thickness. So its figures are unreliable, and none is given as a value.", "The remaining notes are on the crystal's structure and ground state.", "Without a U, the gap in r²SCAN of a compound with moments on an open d shell can be several times too narrow."], "on_the_method": {"known_error": "None applies, since it gives no value."}}, "run_times": {"this_property": ["The learned potential PET-OMat, first guess at the structure, which DFT may not use (28 atoms): 6 s on 4 vCPUs (AMD EPYC).", "The learned potential PET-OMat, screening and relaxations of candidate slabs, 4 runs: from 56 s (at most 96 atoms, 1 face) to 3.2 min (at most 200 atoms, 5 faces) on 16 vCPUs, summing to 7.8 min.", "r²SCAN relaxation in a fixed cell, 7 runs (spin-polarised, cell with vacuum): from 83 s (56 atoms, 6 k-points, 7 steps) to 11 min (168 atoms, 4 k-points, 5 steps) on 16 vCPUs (Intel Xeon), summing to 30 min.", "r²SCAN single point, 14 runs (spin-polarised): from 12 s (28 atoms, 30 k-points) to 7.7 min (84 atoms, 40 k-points, cell with vacuum) on 16 vCPUs (Intel Xeon), summing to 44 min.", "r²SCAN single point (28 atoms, 20 k-points, spin-polarised): 34 s on 4 vCPUs (Intel Xeon).", "r²SCAN single point with band energies, 2 runs (bands at 14 k-points, spin-polarised, cell with vacuum): 6.5 min (84 atoms, 4 k-points) and 25 min (168 atoms, 6 k-points) on 16 vCPUs (Intel Xeon).", "r²SCAN single point with band energies (28 atoms, 18 k-points, bands at 1 k-point, spin-polarised): 28 s on 4 vCPUs (Intel Xeon).", "HSE06 single point with band energies (28 atoms, 18 k-points, bands at 2 k-points, spin-polarised): 72 s on 16 vCPUs (Intel Xeon).", "HSE06 single point with band energies (28 atoms, 18 k-points, bands at 1 k-point, spin-polarised): 66 s on 16 vCPUs (AMD EPYC).", "HSE06 single point (112 atoms, 4 k-points, spin-polarised, cell with vacuum): 23 min on 32 vCPUs (Intel Xeon).", "HSE06 single point, 2 runs (56 atoms, spin-polarised, cell with vacuum): 7.2 min (4 k-points) and 17 min (6 k-points) on 16 vCPUs (Intel Xeon).", "Together these used 49 vCPU-hours.", "These runs were for 4 cuts of its faces together."]}}